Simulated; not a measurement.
{"title": "AsH₃(g) → AsH₂* + H*, at two bonded surface atoms (bare Al and bare As) on AlAs(110)", "sort": "dissociative adsorption", "process": "epitaxy on AlAs from the vapour, or its doping, pretreatment or contamination", "equation": "AsH₃(g) → AsH₂* + H*", "surface": "AlAs(110): unreconstructed, and the face of cleavage rather than the usual one of growth. It is clean. The site is two bonded surface atoms (Al and As), which are bare. In the equation, * marks a group on the surface.", "molecules": ["arsine"], "series": [{"series": "dissociative adsorption, as the crystal changes (reaction: AsH₃(g) → AsH₂* + H*; face: (110); cover of the other sites: none; site: two bonded surface atoms)", "what_changes": "the crystal", "here": "AlAs, at two bonded surface atoms (bare Al and bare As)"}, {"series": "dissociative adsorption, as the reaction changes (crystal: AlAs; face: (110); cover of the other sites: none; at two bonded surface atoms (bare Al and bare As))", "what_changes": "the reaction", "here": "AsH₃(g) → AsH₂* + H*"}, {"series": "dissociative adsorption, as the face changes (reaction: AsH₃(g) → AsH₂* + H*; crystal: AlAs; cover of the other sites: none)", "what_changes": "the face", "here": "(110), at two bonded surface atoms (bare Al and bare As)"}], "method": {"slab": "The slab has 5 atomic layers, and was built at the bulk's r²SCAN+rVV10 lattice constants. Its lowest layer is held, as is the underside's ending of H. The top's reconstruction and cover were chosen, and weren't tested against others. For this record DFT relaxed all but the 24 held atoms of the slab's 72 (Al₃₀As₃₀H₁₂), in a periodic cell of 12.02 by 11.33 Å at 90° (1.36 nm²) that is 25 Å high.", "dft": "Plane-wave PAW DFT in our DFT code, with a cutoff of 510 eV (around which the plane waves fade out), a 2×2 mesh of k-points shifted from Γ by 0.5 and 0.5 of a step, Gaussian smearing of 0.02 eV and a dipole correction. Each gas is one molecule in a box, at the same cutoff. Structures were converged on r²SCAN+rVV10's own forces, to 0.03 eV/Å unless a doubt says otherwise, by our optimiser, in which a learned potential only chooses the next point. Each energy is then a single point with a search for lower electronic states, magnetic ones included. The values in HSE06-D3(BJ), rev-vdW-DF2, RPBE and ωB97M-V are such single points on r²SCAN+rVV10's structures, and not those methods' own minima or saddles. RPBE has no dispersion term, so can put a state that dispersion binds, as it does a large adsorbed molecule, far too high.", "search": "Paths were searched with the potential PET-MAD (PET-MAD-S 1.6, learned from r²SCAN without spin), with D3(BJ) added. From 2 choices of reacting atoms it relaxed 100 poses with the bonds half made, tried to climb from 16 of them to saddles, and drove the bonds from 10 other starts, and found 11 paths, repeats included. The choices were of these sorts: AsH₂ goes to the Al atom and H to the As atom; AsH₂ goes to the As atom and H to the Al atom. 4 of the lowest paths were then tried in DFT. The record gives one that runs downhill from the gas if there is one, and otherwise the lowest, preferring those without side reactions. Each saddle has a negative curvature in DFT, and was followed down on both sides. A lower path, or another reaction altogether, may exist. Any barrier between the gas and the path's start wasn't searched for in DFT.", "zero_point_terms": "They are harmonic, from the vibrations of 10 atoms at and around the reacting bonds, with all the others held. Each is for r²SCAN+rVV10's own states, and needn't suit a method whose value is between others.", "warnings": "The optimiser's points go through the program's interface for dynamics, which can warn of a trajectory's energy whenever the search jumps to an unrelated structure. A real change of electronic state at a given structure shows against its single point, and is then listed as a doubt."}, "known_errors": ["This sort of step missed our check against measurements. Against 3 measured activation energies of hydrides' and HCl's sticking on Si(001) and Ge(001), with zero-point terms added and the lowest of our mechanisms for each, r²SCAN+rVV10 was off by 0.33 eV on average (98% of their mean size), and too low in each. On the same structures the error was 0.26 eV (77%) in HSE06-D3(BJ), 0.21 eV (62%) in rev-vdW-DF2, 0.19 eV (57%) in RPBE. An apparent activation energy of sticking is only a rough measure of the saddle's energy from the gas.", "In 94 random steps of this kind, a second search with two to four times the tries found a path more than 0.1 eV lower, or one with no barrier, in 6, where barriers averaged 1.0 eV. Six slower ones hadn't ended, and neither search can find a mechanism that wasn't among its routes.", "On our structures, mostly of non-metals, VASP's single points repeated 133 of r²SCAN+rVV10's barriers to 0.008 eV on average (1% of their mean size), and 159 reaction energies to 0.012 eV (1%). A finer k-mesh moved such values by under 0.01 eV on average (under 1%), and by 0.17 eV at most.", "Energies are electronic ones, extrapolated to no smearing, with no zero-point, thermal or entropy terms and no spin–orbit coupling. They hold for this slab and coverage, and the slab's size wasn't varied for this case."], "doubts": ["Some of these results are doubtful; see the notes after them."], "reacting_bonds": {"site_and_mechanism": "AsH₂ goes to the Al atom and H to the As atom", "bonds_to_form": ["As73–Al8", "H74–As4"], "bonds_to_break": ["As73–H74"]}, "outcome": "One saddle was found on the path.", "values": [{"quantity": "barrier", "definition": "The energy of the saddle less that of the adsorbed complex. The path itself starts 0.44 eV above the latter, and no barrier between those two was calculated.", "eV": {"r²SCAN+rVV10": 1.11, "HSE06-D3(BJ)": 1.2, "rev-vdW-DF2": 0.99, "RPBE": 1.01, "ωB97M-V": 1.44}, "agreement": "The slab's 4 methods with dispersion span 0.45 eV, or 41% of r²SCAN+rVV10's value.", "zero_point_term_to_add_eV": {"r²SCAN+rVV10": -0.1}}, {"quantity": "saddle's energy from the gas", "definition": "The energy of the saddle less that of the reactants apart. It's negative where the saddle lies below the gas's level.", "eV": {"r²SCAN+rVV10": 0.29, "HSE06-D3(BJ)": 0.19, "rev-vdW-DF2": 0.32, "RPBE": 0.78, "ωB97M-V": 0.61}, "agreement": "The slab's 4 methods with dispersion agree on the sign, and span 0.42 eV, or 145% of r²SCAN+rVV10's value. RPBE, without dispersion, has the same sign as r²SCAN+rVV10.", "zero_point_term_to_add_eV": {"r²SCAN+rVV10": -0.03}}, {"quantity": "reverse barrier", "definition": "The energy of the saddle less that of the path's end.", "eV": {"r²SCAN+rVV10": 0.55, "HSE06-D3(BJ)": 0.63, "rev-vdW-DF2": 0.53, "RPBE": 0.51, "ωB97M-V": 0.89}, "agreement": "The slab's 4 methods with dispersion span 0.36 eV, or 65% of r²SCAN+rVV10's value.", "zero_point_term_to_add_eV": {"r²SCAN+rVV10": -0.05}}, {"quantity": "adsorption energy", "definition": "The energy of the adsorbed complex less that of the reactants apart. It's negative where the gas binds, before it reacts. Only places near the reacting sites were searched.", "eV": {"r²SCAN+rVV10": -0.82, "HSE06-D3(BJ)": -1.01, "rev-vdW-DF2": -0.67, "RPBE": -0.23, "ωB97M-V": -0.83}, "agreement": "The slab's 4 methods with dispersion agree on the sign, and span 0.34 eV, or 41% of r²SCAN+rVV10's value. RPBE, without dispersion, has the same sign as r²SCAN+rVV10.", "zero_point_term_to_add_eV": {"r²SCAN+rVV10": 0.07}}, {"quantity": "reaction energy", "definition": "The energy of the path's end less that of the reactants apart. It's negative where the step releases energy. The product is the minimum in which this path ends, and may not be the lowest.", "eV": {"r²SCAN+rVV10": -0.26, "HSE06-D3(BJ)": -0.44, "rev-vdW-DF2": -0.21, "RPBE": 0.26, "ωB97M-V": -0.27}, "agreement": "The slab's 4 methods with dispersion agree on the sign, and span 0.23 eV, or 88% of r²SCAN+rVV10's value. RPBE, without dispersion, has the opposite sign to r²SCAN+rVV10.", "zero_point_term_to_add_eV": {"r²SCAN+rVV10": 0.01}}, {"quantity": "reaction energy to the lowest product found", "definition": "The same equation's energy, to the lowest product of a separate search over sites and conformers, which a learned potential proposed and DFT relaxed. No path to that product was calculated. This case's series take this value. Its route or site, before it relaxed: AsH₂ goes to the Al atom and H to the As atom. In it As4 is bonded to H74, Al7, Al16 and Al8; Al8 is bonded to As73, As5, As20 and As4; As73 is bonded to H76, H75 and Al8; H74 is bonded to As4.", "eV": {"r²SCAN+rVV10": -0.82, "HSE06-D3(BJ)": -1.01, "rev-vdW-DF2": -0.71, "RPBE": -0.28, "ωB97M-V": -0.84}, "agreement": "The slab's 4 methods with dispersion agree on the sign, and span 0.30 eV, or 37% of r²SCAN+rVV10's value. RPBE, without dispersion, has the same sign as r²SCAN+rVV10."}], "rate_constants": {"about": "log₁₀ of rates in s⁻¹ over one saddle at one site, by harmonic transition-state theory. Each takes its method's energies, and r²SCAN+rVV10's quantum vibrations of the atoms that the zero-point terms cover, with those under 50 cm⁻¹ raised to that. The spread is that of the methods with dispersion. It isn't the whole error, since tunnelling, other paths, anharmonic motion and the other atoms' entropy are left out. None is given where a barrier is too low for the theory, or from a molecule that the method binds by under 3kT. They haven't been checked against measurements, and aren't rates of growth or etching.", "tables": [{"of": "From the gas over the saddle. It's for a free site and an ideal gas at 1 Torr, and holds while adsorbed molecules mostly desorb again. None is given where they would mostly fill the site.", "rates": [{"celsius": 400, "log10_per_second": {"r²SCAN+rVV10": 0.4, "HSE06-D3(BJ)": 1.1, "rev-vdW-DF2": 0.1, "RPBE": -3.3, "ωB97M-V": -2.0}, "spread_in_decades": 3.1}, {"celsius": 550, "log10_per_second": {"r²SCAN+rVV10": 0.8, "HSE06-D3(BJ)": 1.5, "rev-vdW-DF2": 0.7, "RPBE": -2.1, "ωB97M-V": -1.1}, "spread_in_decades": 2.6}, {"celsius": 700, "log10_per_second": {"r²SCAN+rVV10": 1.2, "HSE06-D3(BJ)": 1.7, "rev-vdW-DF2": 1.1, "RPBE": -1.3, "ωB97M-V": -0.4}, "spread_in_decades": 2.1}]}, {"of": "From the adsorbed complex over the saddle. The molecule can desorb instead, so this doesn't rank gases by how readily they react.", "rates": [{"celsius": 400, "log10_per_second": {"r²SCAN+rVV10": 5.0, "HSE06-D3(BJ)": 4.4, "rev-vdW-DF2": 5.9, "RPBE": null, "ωB97M-V": 2.6}, "spread_in_decades": 3.3}, {"celsius": 550, "log10_per_second": {"r²SCAN+rVV10": 6.5, "HSE06-D3(BJ)": 5.9, "rev-vdW-DF2": 7.2, "RPBE": null, "ωB97M-V": 4.4}, "spread_in_decades": 2.8}, {"celsius": 700, "log10_per_second": {"r²SCAN+rVV10": 7.4, "HSE06-D3(BJ)": 7.0, "rev-vdW-DF2": 8.1, "RPBE": null, "ωB97M-V": 5.7}, "spread_in_decades": 2.4}]}, {"of": "Backwards from the path's end over the saddle.", "rates": [{"celsius": 400, "log10_per_second": {"r²SCAN+rVV10": 8.7, "HSE06-D3(BJ)": 8.1, "rev-vdW-DF2": 8.9, "RPBE": 9.0, "ωB97M-V": 6.2}, "spread_in_decades": 2.7}, {"celsius": 550, "log10_per_second": {"r²SCAN+rVV10": 9.4, "HSE06-D3(BJ)": 8.9, "rev-vdW-DF2": 9.6, "RPBE": 9.7, "ωB97M-V": 7.4}, "spread_in_decades": 2.2}, {"celsius": 700, "log10_per_second": {"r²SCAN+rVV10": 9.9, "HSE06-D3(BJ)": 9.5, "rev-vdW-DF2": 10.1, "RPBE": 10.1, "ωB97M-V": 8.2}, "spread_in_decades": 1.9}]}]}, "states": {"about": "All of these are r²SCAN+rVV10's, unless a key names another method. An atom's number is its place in the cell, and a bonded neighbour is any atom within about 1.3 times the sum of the covalent radii, which at a saddle can be a mere contact. Energies count from the surface before the step, with any arriving gas far away. An imaginary wavenumber is from DFT's curvature along a direction that the optimiser's model gave, so its size is a lower limit. Stiff vibrations are the harmonic ones above 1300 cm⁻¹, of the atoms around the reacting bonds alone. A slab's gap and edges are those of the whole thin slab at its k-points, surface states and underside included, so they aren't the material's own. Those points omit Γ, so they can overstate even the slab's gap, and serve only to compare states. Where a molecule has no bound empty level, its LUMO is a state of its box. The dipole is the whole cell's, and is positive where its positive end is on top.", "in_order": [{"state": "the surface before the step", "is": "a minimum", "bonded_neighbours_Å": {"As4": "Al7 2.41, Al8 2.41, Al16 2.46", "Al8": "As5 2.41, As20 2.41, As4 2.41"}, "bader_charges_e": {"As4": -1.93, "Al8": 1.97}, "gap_eV": {"r²SCAN+rVV10": 1.86, "HSE06-D3(BJ)": 2.21}, "band_edges_from_the_vacuum_eV": {"r²SCAN+rVV10": {"highest_filled": -5.81, "lowest_empty": -3.95}, "HSE06-D3(BJ)": {"highest_filled": -6.01, "lowest_empty": -3.8}}, "dipole_e_Å": 0.06}, {"state": "the arriving gas", "is": "a molecule of AsH₃", "lengths_Å": {"As73–H74": 1.52}, "stiff_vibrations_per_cm": [2189, 2204, 2204], "bonded_neighbours_Å": {"As73": "H76 1.52, H75 1.52, H74 1.52", "H74": "As73 1.52"}, "bader_charges_e": {"As73": 0.75, "H74": -0.25}, "homo_lumo_gap_eV": {"r²SCAN+rVV10": 6.79, "HSE06-D3(BJ)": 6.85}}, {"state": "the adsorbed complex", "is": "a minimum off the path, the lowest that was found with the gas whole, which may lie at another site", "energy_eV": -0.82, "lengths_Å": {"As73–H74": 1.5, "As73–Al8": 2.59, "As73–As5": 3.7}, "stiff_vibrations_per_cm": [2237, 2262, 2281], "bonded_neighbours_Å": {"As5": "Al9 2.40, Al17 2.44, Al8 2.45", "Al8": "As20 2.44, As5 2.45, As4 2.45, As73 2.59", "As73": "H76 1.50, H75 1.50, H74 1.50, Al8 2.59", "H74": "As73 1.50"}, "bader_charges_e": {"As5": -1.94, "Al8": 2.05, "As73": 0.57, "H74": -0.21, "sum over the atoms from the gas": -0.02}, "gap_eV": {"r²SCAN+rVV10": 1.9, "HSE06-D3(BJ)": 2.25}, "dipole_e_Å": 0.47}, {"state": "the path's start", "is": "a minimum", "energy_eV": -0.38, "lengths_Å": {"As73–Al8": 3.28, "H74–As4": 3.64, "As73–H74": 1.55}}, {"state": "the saddle", "is": "a saddle", "energy_eV": 0.29, "lengths_Å": {"As73–Al8": 2.55, "H74–As4": 1.8, "As73–H74": 2.09}, "angles_deg": {"H74–As73–Al8": 43, "As73–H74–As4": 169}, "imaginary_wavenumber_per_cm": 478, "stiff_vibrations_per_cm": [2169, 2191], "bonded_neighbours_Å": {"As4": "H74 1.80, Al7 2.43, Al16 2.48, Al8 2.69", "Al8": "H74 1.77, As5 2.42, As20 2.43, As73 2.55, As4 2.69", "As73": "H75 1.51, H76 1.52, Al8 2.55", "H74": "Al8 1.77, As4 1.80"}, "bader_charges_e": {"As4": -1.44, "Al8": 2.07, "As73": 0.14, "H74": -0.3, "sum over the atoms from the gas": -0.62}, "gap_eV": {"r²SCAN+rVV10": 1.87, "HSE06-D3(BJ)": 2.21}, "dipole_e_Å": 0.1}, {"state": "the path's end", "is": "a minimum", "energy_eV": -0.26, "lengths_Å": {"As73–Al8": 2.44, "H74–As4": 1.56, "As73–H74": 3.77}, "stiff_vibrations_per_cm": [1900, 2145, 2176], "bonded_neighbours_Å": {"As4": "H74 1.56, Al7 2.44, Al16 2.49, Al8 2.78", "Al8": "As5 2.43, As73 2.44, As20 2.48, As4 2.78", "As73": "H75 1.52, H76 1.52, Al8 2.44", "H74": "As4 1.56"}, "bader_charges_e": {"As4": -1.06, "Al8": 2.04, "As73": -0.13, "H74": -0.36, "sum over the atoms from the gas": -0.99}, "gap_eV": {"r²SCAN+rVV10": 1.93, "HSE06-D3(BJ)": 2.28}, "dipole_e_Å": -0.02}]}, "structures": {"about": "Positions in Å of the reacting groups and the atoms that hold them, with the vacuum along +z. The slab is periodic in its plane, so two bonded atoms may be printed a cell apart. The minima and saddles are r²SCAN+rVV10's.", "the path's start": "As4 2.00 4.01 15.52; As5 6.01 4.00 15.50; Al7 0.00 5.18 14.85; Al8 4.01 5.25 14.95; Al16 2.00 2.80 13.38; As20 4.01 7.02 13.28; As73 4.66 6.80 17.76; H74 4.22 6.80 16.28; H75 3.45 7.65 18.10; H76 3.89 5.52 18.04", "the saddle": "As4 1.92 3.94 15.53; As5 6.01 3.94 15.52; Al7 -0.07 5.15 14.85; Al8 4.13 5.41 15.11; Al16 2.04 2.80 13.33; As20 3.99 7.00 13.29; As73 3.98 6.68 17.32; H74 2.79 5.33 16.26; H75 2.52 7.05 17.48; H76 3.87 5.46 18.22", "the path's end": "As4 1.97 4.10 15.36; As5 6.00 3.98 15.53; Al7 -0.14 5.19 14.83; Al8 4.26 5.68 15.40; Al16 1.98 2.73 13.29; As20 4.04 7.01 13.32; As73 3.91 6.88 17.50; H74 2.55 5.19 14.41; H75 2.40 6.87 17.30; H76 3.87 5.53 18.21"}, "notes_on_the_results": {"doubts": ["The path's start lies 0.44 eV above the adsorbed complex. No path up to it was converged, so a higher saddle may lie there. Or a much easier way may start from that complex."]}, "run_times": ["relaxations with the learned potential PET-MAD and D3(BJ) (72 atoms): 16 s on 8 vCPUs (AMD EPYC).", "search for the step's paths with the learned potential PET-MAD and D3(BJ) (76 atoms): 1,335 s on 16 vCPUs (Intel Xeon).", "r²SCAN+rVV10 relaxation in our DFT code, with the learned potential PET-MAD choosing the steps, 6 runs (72 to 76 atoms): 48 to 154 s each on 16 vCPUs (AMD EPYC, Intel Xeon).", "r²SCAN+rVV10 single point in our DFT code, with a search for lower electronic states, 9 runs (72 to 76 atoms): 78 to 278 s each on 16 vCPUs (AMD EPYC, Intel Xeon, Intel Xeon 6975P-C).", "r²SCAN+rVV10 relaxation of a molecule in our DFT code, with the learned potential PET-MAD choosing the steps (4 atoms): 14 s on 8 vCPUs (AMD EPYC).", "r²SCAN+rVV10 single point of a molecule in our DFT code, with a search for lower electronic states (4 atoms): 15 s on 8 vCPUs (AMD EPYC).", "r²SCAN+rVV10 search for saddles and their ends in our DFT code, with the learned potential PET-MAD choosing the steps (76 atoms): 771 s on 16 vCPUs (AMD EPYC).", "rev-vdW-DF2 single point of a molecule in our DFT code, with a search for lower electronic states (4 atoms): 11 s on 8 vCPUs (AMD EPYC).", "RPBE single point of a molecule in our DFT code, with a search for lower electronic states (4 atoms): 7 s on 8 vCPUs (AMD EPYC).", "HSE06-D3(BJ) single point of a molecule in our DFT code, with a search for lower electronic states (4 atoms): 12 s on 8 vCPUs (AMD EPYC).", "ωB97M-V single point of a molecule in our DFT code, with a search for lower electronic states (4 atoms): 36 s on 8 vCPUs (AMD EPYC).", "rev-vdW-DF2 single point in our DFT code, with a search for lower electronic states, 2 runs (72 to 76 atoms): 124 to 159 s each on 16 vCPUs (AMD EPYC 9755, Intel Xeon).", "RPBE single point in our DFT code, with a search for lower electronic states, 2 runs (72 to 76 atoms): 51 to 184 s each on 16 vCPUs (AMD EPYC, Intel Xeon).", "HSE06-D3(BJ) single point in our DFT code, with a search for lower electronic states, 2 runs (72 to 76 atoms): 419 to 616 s each on 16 vCPUs (AMD EPYC, Intel Xeon 6975P-C).", "ωB97M-V single point in our DFT code, with a search for lower electronic states, 2 runs (72 to 76 atoms): 2,765 to 5,268 s each on 16 vCPUs (AMD EPYC 9755, Intel Xeon).", "rev-vdW-DF2 single points on 3 structures in our DFT code, with a search for lower electronic states (76 atoms): 195 s on 16 vCPUs (AMD EPYC).", "RPBE single points on 3 structures in our DFT code, with a search for lower electronic states (76 atoms): 123 s on 16 vCPUs (AMD EPYC).", "HSE06-D3(BJ) single points on 3 structures in our DFT code, with a search for lower electronic states (76 atoms): 5,517 s on 16 vCPUs (Intel Xeon).", "ωB97M-V single points on 3 structures in our DFT code, with a search for lower electronic states (76 atoms): 14,060 s on 16 vCPUs (Intel Xeon).", "r²SCAN+rVV10 force constants by finite differences in our DFT code, 4 runs (72 to 76 atoms): 908 to 1,490 s each on 16 vCPUs (AMD EPYC, Intel Xeon).", "r²SCAN+rVV10 force constants by finite differences in our DFT code (4 atoms): 38 s on 8 vCPUs (AMD EPYC).", "search for the lowest product with the learned potential PET-MAD and D3(BJ) (76 atoms): 270 s on 16 vCPUs (AMD EPYC)."]}